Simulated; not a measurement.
{"formula": "C14H16CuN8O10", "space_group": "P-1", "property": "orbital make-up of the electronic states", "method": {"name": "r²SCAN+rVV10, with Löwdin's projections of the states", "program": "our DFT code", "known_error": "In our tests on 61 crystals, our DFT code and VASP agreed within 0.05 eV on a centre and 1 point on a share nine times in ten, but another choice of orbitals often changes a share by 10 to 60% of itself, and typically moves a centre by 0.1 eV, or by 0.3 for an early metal's d and 0.7 for a metal's p."}, "notes": ["Our DFT code projects the states on free atoms' orbitals, made orthogonal by Löwdin's method, and our own script averages over energy, so counts and shares are approximate.", "A shell's centre is the mean energy of the middle 80% of its filled states, over all its element's atoms, and its marks are the means around their 10% and 90% points. Its count includes its share of the bonds, so a formally empty shell has one too.", "Energies are from the valence-band top, and states are counted down to −12 eV. A shell may have gaps between its marks, so its centre is a mean and needn't be a level. Weight in a distant band can pull a mark far out, and the centre too.", "The shares of the highest filled and the lowest empty state are means over any states that are degenerate with them. Those within 0.3 eV can differ, since a flatter band nearby can outweigh that state.", "The rest of the states lies in shells that aren't named, such as most elements' outer s, or in no orbital, as between the atoms. Most metals' empty p shells aren't projected on, so their neighbours' counts and shares take in part of that weight.", "The remaining notes are on the crystal's structure and ground state.", "r²SCAN binds monovalent Cu in oxides too weakly against divalent Cu and the metal, by about 0.1 eV for each Cu atom in our test against measurement. So it makes Cu₂O unstable against CuO and Cu, though the real one is stable.", "Without a U, the gap in r²SCAN+rVV10 of a compound with moments on an open d shell can be several times too narrow.", "r²SCAN+rVV10 can choose the wrong magnetic order, or give one to a crystal that really has none."], "caution": "Some of these results are doubtful; see the notes after them.", "structure": {"cell": {"a": 6.864, "b": 7.335, "c": 9.742, "alpha": 71.12, "beta": 89.82, "gamma": 76.86}, "sites": [["Cu", "1a", 0, 0, 0], ["C", "2i", 0.2864, 0.669, 0.2136], ["C", "2i", 0.2794, 0.534, 0.7462], ["C", "2i", 0.3035, 0.0895, 0.6403], ["C", "2i", 0.3031, 0.6123, 0.4785], ["C", "2i", 0.3808, 0.9164, 0.8681], ["C", "2i", 0.3966, 0.5239, 0.619], ["C", "2i", 0.4044, 0.588, 0.3594], ["O", "2i", 0.035, 0.2896, 0.047], ["O", "2i", 0.1171, 0.6799, 0.7155], ["O", "2i", 0.2277, 0.8557, 0.1582], ["O", "2i", 0.2467, 0.5453, 0.1613], ["O", "2i", 0.3308, 0.4129, 0.8684], ["N", "2i", 0.1443, 0.1314, 0.7088], ["N", "2i", 0.194, 0.0203, 0.8525], ["N", "2i", 0.354, 0.1157, 0.3018], ["N", "2i", 0.4539, 0.9562, 0.7354], ["H", "2i", 0.0788, 0.639, 0.0299], ["H", "2i", 0.0498, 0.6811, 0.8082], ["H", "2i", 0.1498, 0.3362, 0.0013], ["H", "2i", 0.1483, 0.6963, 0.4612], ["H", "2i", 0.2607, 0.0501, 0.2629], ["H", "2i", 0.3177, 0.1435, 0.5243], ["H", "2i", 0.3146, 0.2663, 0.2503], ["H", "2i", 0.4636, 0.8141, 0.9677]], "relaxed_in": "r²SCAN+rVV10", "starting_structure": "a measured one from the Crystallography Open Database"}, "values": {"filled_shells": {"Cu 3d": {"electrons_per_atom": 9.3, "centre_eV": -2.08, "lower_mark_eV": -4.4, "upper_mark_eV": -0.5}, "C 2p": {"electrons_per_atom": 2.4, "centre_eV": -5.89, "lower_mark_eV": -10.5, "upper_mark_eV": -1.8}, "O 2p": {"electrons_per_atom": 4.7, "centre_eV": -4.47, "lower_mark_eV": -8.5, "upper_mark_eV": -1.7}, "N 2p": {"electrons_per_atom": 3.5, "centre_eV": -5.34, "lower_mark_eV": -10.6, "upper_mark_eV": -1.6}, "H 1s": {"electrons_per_atom": 0.5, "centre_eV": -7.61, "lower_mark_eV": -10.7, "upper_mark_eV": -4.5}}, "shares_within_0.3_eV_of_the_valence_band_top_percent": {"Cu 3d": 53, "O 2p": 27, "N 2p": 9, "C 2p": 5, "the rest": 6}, "shares_within_0.3_eV_of_the_conduction_band_bottom_percent": {"Cu 3d": 59, "O 2p": 14, "N 2p": 11, "C 2p": 6, "the rest": 10}, "shares_of_the_highest_filled_state_percent": {"Cu 3d": 62, "O 2p": 30, "N 2p": 3, "C 2p": 2, "the rest": 4}, "shares_of_the_lowest_empty_state_percent": {"Cu 3d": 57, "O 2p": 13, "N 2p": 10, "C 2p": 9, "the rest": 10}, "other_spins_edge_below_the_valence_band_top_eV": 0.19, "other_spins_edge_above_the_conduction_band_bottom_eV": 0.73, "top_and_bottom_have_opposite_spins": false}, "ground_state": {"method": "r²SCAN+rVV10", "program": "our DFT code", "energy_above_hull_meV_per_atom": 224, "magnetic_order": "ferromagnetic", "kind_of_order_is_decided_in_this_method": false}, "notes_on_the_results": {"notes": ["What a shell has below the lowest energy that is counted, as in the 2s bands of N, O and F, is left out, so its count can be short. That limit may run through a band here, so the marks and centres of C 2p, N 2p and H 1s may depend on it.", "The remaining notes are on the crystal's structure and ground state.", "Its volume ends 5% smaller than in the measured structure from which it began. The calculation leaves out thermal and zero-point expansion.", "The magnetic order is undecided, since the lowest states are too close to rank with confidence.", "The gap depends on the order: in r²SCAN+rVV10 and on the same k-points, another state, with opposed spins and no net moment, has a gap that is 0.15 eV wider."]}, "run_times": {"this_property": ["Our DFT code, r²SCAN+rVV10 single point with density of states (49 atoms, 48 k-points, 486-point k-mesh for the density of states, spin-polarised): 5.1 min on 16 vCPUs (AMD EPYC)."]}}